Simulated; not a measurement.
{"formula": "Ba2CaSnSe4", "space_group": "P2/m", "property": "spin–orbit splittings at the band edges", "method": {"name": "r²SCAN with spin–orbit coupling", "program": "dft", "known_error": "In our tests on 11 semiconductors with no atom heavier than tellurium, r²SCAN's split-off energies were typically 5% under the measured ones (in Carrier and Wei, arXiv:cond-mat/0403409), while its gaps are usually too narrow, and its spin splittings have had only one test against measurement (Sakano et al., arXiv:1205.3005)."}, "notes": ["The bands, and so the gap, were made self-consistent with spin–orbit coupling, with no atom moved.", "The crystal has an inversion, which with time reversal keeps every level twofold, so no band's spins are split.", "Coordinates of k are in the reciprocal axes of the conventional cell.", "The remaining notes are on the crystal's structure and ground state.", "The gap in r²SCAN+rVV10 is typically 20 to 30% too narrow, by our tests."], "values": {"r²SCAN_gap_without_the_coupling_eV": 1.76, "r²SCAN_gap_with_the_coupling_eV": 1.75, "valence_top_at": "zone-boundary point k = (0.5, 0.5, 0)", "conduction_bottom_at": "Γ", "valence_spin_splitting_meV": 0, "valence_spin_splitting_coefficient_α_eV_Å": 0, "conduction_spin_splitting_meV": 0, "conduction_spin_splitting_coefficient_α_eV_Å": 0}, "structure": {"cell": {"a": 7.681, "b": 4.445, "c": 7.739, "beta": 109.38}, "sites": [["Ba", "1a", 0, 0, 0], ["Ba", "1f", 0, 0.5, 0.5], ["Ca", "1e", 0.5, 0.5, 0], ["Sn", "1g", 0.5, 0, 0.5], ["Se", "2m", 0.2748, 0, 0.7617], ["Se", "2n", 0.2724, 0.5, 0.2532]], "relaxed_in": "r²SCAN+rVV10", "starting_structure": "a calculated one from the Alexandria database"}, "ground_state": {"method": "r²SCAN+rVV10", "program": "dft", "energy_above_hull_meV_per_atom": 75, "magnetic_order": "none"}, "notes_on_the_results": {"notes": ["Without the coupling, neither edge is a threefold level that lies clear of the other bands, so no split-off energy is given."]}, "run_times": {"this_property": ["r²SCAN single point, 2 runs (8 atoms): 8 s (36 k-points) and 13 s (144 k-points) on 4 vCPUs (AMD EPYC).", "r²SCAN single point with band energies, 2 runs (8 atoms, 36 k-points): 13 s (bands at 52 k-points) and 22 s (bands at 95 k-points) on 4 vCPUs (AMD EPYC).", "r²SCAN+SOC single point with band energies (8 atoms, 36 k-points, with a search for the band edges over many further k-points): 15 s on 16 vCPUs (AMD EPYC).", "Together these used 7.7 vCPU-minutes."]}}